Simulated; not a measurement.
{"step": "CCHCHCCCH2CH2CO* → CCH2CH2CO* + CCHCHC*", "face": "Ru(0001)", "about": "Part of a network of reactions for the thermal atomic layer deposition of Ru on itself. The slab was cut from the crystal at rev-vdW-DF2's lattice (a = 2.711, c = 4.276 Å), and is 6.4 Å thick, with its lowest 50% of atoms held. In rev-vdW-DF2's tests of this slab with Cl, CO and an adatom, a finer k-mesh than the energies' moved an energy of adsorption by up to 0.01 eV (0.5%), a wider cell (where the site was the same) by 0.01 eV (0.6%), and more held layers by 0.07 eV (3.3%), where the percentages are of those energies' mean size.", "method": "Plane-wave PAW DFT in our DFT code. rev-vdW-DF2 made the structures and vibrations, from starts that learned potentials proposed, and r²SCAN+rVV10, optB88-vdW and RPBE are single points on those structures. optB88-vdW is close kin to rev-vdW-DF2, so their agreement shows little, and RPBE has no dispersion, so it binds large fragments too weakly. A star marks what is adsorbed. Each fragment is alone in its cell on a clean face, where a film that grows is crowded and rough. Energies are electronic, with no zero-point energy unless they say so. The slab is Ru64, with its lowest 32 atoms held, in a cell of 1.02 nm² by 22.5 Å, with a dipole correction. Its k-mesh is 2×2 shifted for structures and 3×3 shifted for energies, which are extrapolated from a Gaussian smearing of 0.2 eV. Each energy had a search for lower electronic states. rev-vdW-DF2's also tested for a magnet, and the other methods have spin only where it found one. Wavenumbers are with the slab held still, so by the reduced mass the stretch of a bond to one of its atoms is too low, by up to about half where that atom is much the lighter. Reactants and products are each at their lowest found, and apart, from runs that aren't among those timed here. Atoms count as bonded within 1.22 times the sum of their covalent radii plus 0.1 Å, and hollows of different stacking aren't told apart.", "search": "The learned potential PET-MAD began 18 scans and 40 guesses with the bonds half made, and refined the lowest, which it also tried at 24 other places. Another learned potential climbed from 32 copies of the lowest tops. DFT tried 2 of the lowest paths, and a lower one may exist. Moves between sites and conformers are taken to be faster than the step. One calculator jumped between all these structures, which is the likely cause of any warning on its trajectory's energy.", "known_errors": ["Against 15 barriers of small molecules on Ru, Rh, Ir and NiAl, derived from measurements (three are those of functionals that match molecular beams, one of them RPBE), the mean absolute error was 0.41 eV (46% of the mean size) in rev-vdW-DF2, 0.50 (55%) in r²SCAN+rVV10, 0.35 (39%) in optB88-vdW and 0.16 (18%) in RPBE. On average rev-vdW-DF2 put the 7 from the gas 0.56 eV (77%) too low, the 5 splittings on the surface 0.29 eV (31%) too low and the 3 recombinations 0.28 eV (22%) too high. In rev-vdW-DF2, 29 differences between them of over 0.2 eV (0.87 on average) were 58% off, and 86% had the right sign. So rev-vdW-DF2 missed our pass mark (0.2 eV and 25%, with differences under 50% off and 85% right in sign). RPBE met it. Trends between faces are barely tested. No measured case had a halogen, a precursor or a large ligand, or was on Mo or a silicide.", "A random 162 steps were searched again on PET-MAD alone, about three times as hard and from another seed. In rev-vdW-DF2 its top was over 0.1 eV lower (about 14% of a typical barrier) in 24, and that much higher in 11. Only 10 of the lower ones were converged saddles that lead to the products, and those were at most 0.5 eV lower.", "As a test of the program alone, VASP made r²SCAN+rVV10 single points on the same structures for 1099 steps of smaller fragments without spin. Its barriers differed from our DFT code's by a mean 0.004 eV (0.6% of their mean size), and by at most 0.03."], "outcome": "The top is a saddle that was converged on DFT's forces, with a negative curvature along its mode. DFT relaxations from its two sides gave the structures before and after it. Those could stop at 0.05 eV/Å, so either may be a shelf and no true minimum.", "top_above_the_reactants_eV": {"rev-vdW-DF2": 0.56, "r²SCAN+rVV10": 0.56, "optB88-vdW": 0.55, "RPBE": 0.56, "range": "0.01 eV, 2% of their mean size (0.01 eV without RPBE)"}, "reaction_energy_eV": {"rev-vdW-DF2": -0.65, "r²SCAN+rVV10": -0.73, "optB88-vdW": -0.68, "RPBE": -0.73, "range": "0.08 eV, 11% of their mean size (0.08 eV without RPBE)", "signs": "agree"}, "rates": {"about": "By transition-state theory, at kT/h over the highest in free energy of the top and the two sides, with no tunnelling, diffusion or count of equivalent paths. Where two fragments meet, a constant is per site, and is to be multiplied by both coverages. The adsorbate's atoms vibrate harmonically on a rigid slab, with imaginary modes and those under 50 cm⁻¹ raised to that, which understates the entropy of what is loosely bound.", "°C": [200, 300, 400], "forward": {"rev-vdW-DF2_zero_point_change_to_the_top_eV": -0.03, "rev-vdW-DF2_prefactor_over_the_top_at_300_°C_per_s": "5.0e+12", "log10_rate_constant_per_s": {"rev-vdW-DF2": [7.1, 8.1, 8.8], "r²SCAN+rVV10": [7.1, 8.1, 8.8], "optB88-vdW": [7.2, 8.2, 8.9], "RPBE": [7.1, 8.1, 8.8], "range": [0.1, 0.1, 0.1], "range_without_RPBE": [0.1, 0.1, 0.1]}}, "backward": {"rev-vdW-DF2_zero_point_change_to_the_top_eV": 0.0, "rev-vdW-DF2_prefactor_over_the_top_at_300_°C_per_s": "3.9e+12", "log10_rate_constant_per_s": {"rev-vdW-DF2": [-0.3, 2.0, 3.5], "r²SCAN+rVV10": [-1.1, 1.3, 3.0], "optB88-vdW": [-0.5, 1.8, 3.4], "RPBE": [-1.2, 1.3, 2.9], "range": [0.9, 0.7, 0.6], "range_without_RPBE": [0.8, 0.7, 0.5]}}}, "in_rev-vdW-DF2": {"apart": {"CCHCHCCCH2CH2CO*": "C to 3 Ru (×3); C to 1 Ru (×3); O to 1 Ru", "CCH2CH2CO*": "C to 3 Ru; C to 1 Ru; O to 1 Ru", "CCHCHC*": "C to 3 Ru (×2); C to 1 Ru (×2)"}, "along_the_path": {"before": {"eV_against_the_top_on_the_structures_mesh": -0.55, "parting_C6–C7_Å": 1.45, "bonded": "C to 3 Ru (×3); C to 1 Ru (×3); O to 1 Ru"}, "top": {"eV_against_the_top_on_the_structures_mesh": 0.0, "parting_C6–C7_Å": 2.0, "bonded": "C to 3 Ru (×2); C to 1 Ru (×3); C to 2 Ru; O to 1 Ru"}, "after": {"eV_against_the_top_on_the_structures_mesh": -0.97, "parting_C6–C7_Å": 2.86, "bonded": "C to 3 Ru (×3); C to 1 Ru (×3); O to 1 Ru"}}, "at_the_top": {"bonds_to_the_slab_Å": {"C1–Ru(s)": [2.0, 2.04, 2.06], "C2–Ru(s)": [2.32], "C4–Ru(s)": [2.33], "C6–Ru(s)": [2.02, 2.06, 2.1], "C7–Ru(s)": [1.95, 1.98], "C14–Ru(s)": [2.02], "O15–Ru(s)": [2.13]}, "own_bonds_Å": {"C1–C2": 1.43, "C2–C4": 1.47, "C4–C6": 1.43, "C7–C8": 1.49, "C8–C11": 1.53, "C11–C14": 1.52, "C14–O15": 1.26}, "bader_charge_e": -1.56, "bader_charges_e": {"C1": -0.49, "C2": -0.08, "C4": -0.07, "C6": -0.47, "C7": -0.33, "C8": 0.06, "C11": 0.03, "C14": 0.63, "O15": -1.09}, "work_function_eV": {"clean": 5.3, "with_it": 4.32}, "d_band_centre_of_the_bonded_atoms_when_clean_eV": -1.46, "largest_move_of_a_slab_atom_Å": 0.28, "wavenumbers_cm-1": "303i 67 132 167 207 244 253 333 356 378 392 416 441 462 504 530 564 583 667 740 755 773 818 910 959 967 1021 1087 1102 1115 1154 1181 1229 1257 1273 1330 1381 1395 1413 2909 2922 2980 2991 3035 3050", "structure_Å": "C1 0.00 0.00 1.32; C2 -0.54 -1.00 2.19; H3 -1.31 -0.80 2.93; C4 0.17 -2.29 2.19; H5 -0.09 -3.05 2.95; C6 1.33 -2.39 1.37; C7 2.71 -0.97 1.56; C8 2.91 -0.73 3.02; H9 2.23 -1.33 3.65; H10 2.65 0.34 3.20; C11 4.38 -0.98 3.32; H12 4.54 -2.04 3.62; H13 4.80 -0.35 4.11; C14 5.16 -0.80 2.03; O15 6.42 -0.74 2.09; Ru(s) -1.35 -0.84 0.02; Ru(s) 1.43 -0.75 0.07; Ru(s) 0.00 1.60 0.12; Ru(s) -0.05 -3.17 0.05; Ru(s) 2.75 -3.16 0.14; Ru(s) 4.17 -0.80 0.27; Ru(s) 6.82 -0.78 0.00"}}, "run_times": ["a search for a fragment's poses with the learned potential PET-MAD (79 atoms): 700 s on 16 vCPUs (AMD EPYC).", "a search for a step's saddles with the learned potential PET-MAD (79 atoms): 544 s on 16 vCPUs (AMD EPYC).", "rev-vdW-DF2 search for a saddle and its ends in our DFT code, with the learned potential PET-MAD choosing the steps (79 atoms): 671 s on 16 vCPUs (Intel Xeon).", "rev-vdW-DF2 relaxation of a slab in our DFT code (64 atoms): 29 s on 16 vCPUs (AMD EPYC).", "rev-vdW-DF2 single point on a slab in our DFT code, with a search for lower electronic states, 3 runs (64 to 79 atoms): 16 to 585 s each on 16 vCPUs (AMD EPYC, Intel Xeon).", "r²SCAN+rVV10 single point on a slab in our DFT code, with a search for lower electronic states, 2 runs (64 to 79 atoms): 130 to 182 s each on 16 vCPUs (AMD EPYC).", "optB88-vdW single point on a slab in our DFT code, with a search for lower electronic states, 2 runs (64 to 79 atoms): 32 to 75 s each on 16 vCPUs (AMD EPYC, Intel Xeon).", "RPBE single point on a slab in our DFT code, with a search for lower electronic states, 2 runs (64 to 79 atoms): 24 to 52 s each on 16 vCPUs (AMD EPYC, Intel Xeon).", "searches for saddles and their ends with a learned potential, and not DFT (79 atoms): 11 s on one shared H100.", "rev-vdW-DF2 force constants of an adsorbate by finite differences in our DFT code, 3 runs (79 atoms): 392 to 1,414 s each on 16 vCPUs (AMD EPYC, Intel Xeon)."]}